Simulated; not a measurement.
{"material": "amorphous SiO₂/largely crystalline HfO₂ with an oxide layer of Ge, at 10.9×10¹⁴ cations/cm²", "family": "thinner and thicker dipole layers between amorphous silica and largely crystalline hafnia", "design": {"dopant": "Ge", "codopant": null, "share": 50, "cations": 12}, "added_cations_1e14_per_cm2": {"Ge": 10.88}, "method": "Learned potentials made this structure. NEP89 quenched the two films, and PET-MAD relaxed them, and then, with every mass set to 25 u, melted the middle of the stack at 5000 K, held it at 3200 K for 4.5 ps, cooled it to 1400 K in 9 ps and then to 100 K, and relaxed it. r²SCAN at 500 eV (PAW, Γ point, dipole correction) then relaxed it for up to 12 steps, towards 0.12 eV/Å. Atoms tagged 0 stayed where the potentials put them, and those tagged 2 moved as one body. The undoped stacks' and crystalline oxides' values were calculated beforehand in the DFT code, with the same PAW files. A threshold shift is the vacuum step of a blank, which is the same stack with a layer of HfO₂, less this stack's. The blank's layer has as many cations as this one. What HSE06 adds to the blank is taken from a blank with eight. No cell was tested for whether bonds still join the silica to the hafnia.", "check_against_measurements": "At this dose the method failed its check. With La, Al and Y, mean shifts from the blank were 0.37 V off, where predicting no shift gives 0.29, though the three came out in the measured order. From the stack with no layer, which wasn't the check's zero, they were 0.20 V off. The measured values were interpolated or scaled from other doses, and the other elements and quantities are unchecked at this one. No measured shift was compared for Ge.", "limits": "There is no silicon channel, gate metal or fixed charge, and the layer was put at the interface by hand. The potentials have no explicit long-range electrostatics. PET-MAD's energies favour large dipoles more than r²SCAN's do, so it probably exaggerates differences between layers. The slab's free faces can set its gap. The melt's height is fixed by an assumed volume for each oxide, which the added thickness mostly repeats.", "note": "This is one small glass. Its step scatters from glass to glass by 0.6 to 1.2 V, depending on the layer, so only the mean of many is a prediction. A state's shares are as the DFT code divides it among the atoms, and another division would give other shares.", "zero_of_the_shifts": "The blank only adds HfO₂ to HfO₂, which should shift nothing, yet its vacuum step lies 0.41 ± 0.05 V from that of the stack with no layer, for an unknown cause. So the zero of these shifts is unsure by about that much, and those from the blank were mostly more negative than the measured ones. This layer's mean shift is negative from the blank and positive from the stack with no layer, so the calculation doesn't show which way it moves a threshold.", "threshold_shift_of_all_cells_V": {"mean": -0.323, "standard_error": 0.074, "cells": 127, "mean_from_the_stack_with_no_layer": 0.088}, "r2SCAN": {"vacuum_step_hafnia_less_silica_eV": -1.224, "slab_gap_eV": 3.55, "highest_filled_state_shares": {"O": 0.95, "Si": 0.0, "Hf": 0.05, "Ge": 0.0}, "lowest_empty_state_shares": {"O": 0.59, "Si": 0.01, "Hf": 0.07, "Ge": 0.32}, "threshold_shift_V": -0.616, "largest_force_left_eV_per_angstrom": 0.552, "dopants": {"Ge": {"effective_coordination_number": 4.12, "oxygen_bond_angstrom": 1.776, "share_of_its_oxygens_on_Si": 0.21, "share_of_its_oxygens_on_Hf": 0.59}}, "Si_O_Si_bridges": 45, "oxygens_on_one_Si": 7, "O_O_bonds": 0}, "structure_from_the_learned_potentials": {"cell_angstrom": [10.5, 10.5, 30.0], "elements": "O O O O O Si Si O O O O O O O Si O O Si O O O Si Si Si Si O O Si O O O Si O Si O O O O O O O Si O O O Si O Si O O Si Si O O Si O Si O O Si Si O O O Si O Si O O Si O Si O O O O Hf Hf O Hf Hf O O O O O O O O Hf O O Hf Hf O Hf O Hf Hf O O O Hf O Hf Hf O Hf O Hf O O O O Hf O Hf Hf O Hf O Hf O Hf O O O O O O O O O O O O O O O Hf Hf Hf O O O Ge O O Ge Ge O Ge O O O Ge O Ge O Ge O O Ge O O O O Ge O O O Ge O O O O O Ge O Ge", "tags": "000100001100000111100001011101001111100100100110101111101101001110011110211212212211111222212122211111211222112122121222111211122212112221212112111111111111111111111111111111111111", "positions_angstrom": [[8.595, 2.858, 5.062], [7.49, 2.323, 7.372], [4.572, 2.184, 7.656], [6.954, 4.898, 16.189], [8.938, 7.068, 8.313], [7.246, 3.088, 5.963], [4.482, 1.883, 6.067], [7.182, 4.684, 6.245], [5.625, 9.982, 17.542], [4.956, 0.046, 8.997], [0.291, 10.341, 7.726], [3.583, 8.041, 5.61], [9.866, 8.601, 6.02], [5.073, 6.066, 6.174], [10.054, 2.414, 5.664], [10.039, 4.69, 11.2], [3.45, 6.354, 11.736], [5.064, 1.648, 9.146], [3.965, 2.19, 10.215], [5.875, 2.416, 5.383], [7.478, 7.368, 6.212], [3.532, 6.531, 6.214], [8.811, 2.454, 8.294], [3.877, 7.891, 11.662], [6.568, 6.095, 6.748], [8.624, 3.695, 9.292], [2.644, 0.05, 10.303], [2.963, 1.383, 11.212], [2.935, 6.519, 7.734], [3.503, 4.772, 9.696], [10.207, 0.818, 5.326], [3.209, 9.513, 6.197], [5.561, 4.869, 11.472], [9.272, 9.824, 11.672], [0.122, 9.735, 12.575], [1.533, 2.149, 11.502], [9.048, 1.157, 9.167], [2.65, 5.409, 5.4], [6.499, 6.269, 8.369], [6.479, 1.905, 9.984], [4.184, 0.282, 5.822], [2.167, 3.931, 5.941], [1.211, 5.832, 9.698], [8.343, 9.506, 7.839], [10.048, 2.59, 7.274], [7.638, 6.872, 9.324], [3.656, 1.163, 12.703], [9.527, 10.202, 8.736], [7.961, 5.898, 10.537], [0.786, 3.398, 5.238], [3.965, 4.896, 11.255], [1.116, 8.452, 12.788], [9.744, 9.445, 10.144], [3.91, 8.326, 10.101], [0.683, 5.816, 11.258], [2.064, 4.099, 7.576], [3.624, 9.686, 9.293], [2.361, 4.772, 18.868], [1.741, 9.798, 5.602], [8.553, 4.418, 10.724], [8.673, 8.107, 7.044], [3.147, 9.31, 7.8], [0.481, 7.334, 11.769], [5.41, 7.993, 12.229], [6.665, 8.716, 11.488], [3.262, 2.797, 5.536], [2.335, 5.307, 8.646], [6.979, 8.168, 10.0], [8.517, 0.777, 11.652], [6.938, 1.129, 11.384], [6.146, 10.222, 11.305], [0.245, 10.005, 6.136], [3.995, 2.737, 24.872], [5.187, 2.825, 21.276], [7.993, 9.977, 20.599], [1.554, 2.736, 24.932], [9.391, 1.013, 20.719], [2.703, 4.486, 24.506], [9.203, 7.985, 22.918], [4.61, 1.415, 17.267], [0.114, 6.235, 23.408], [9.244, 9.741, 24.868], [4.63, 8.266, 19.165], [10.496, 2.695, 21.387], [8.416, 1.498, 18.699], [7.569, 4.834, 19.848], [5.942, 6.416, 18.052], [9.243, 2.74, 24.87], [6.802, 2.738, 24.925], [2.702, 0.985, 24.505], [6.483, 0.988, 23.107], [5.513, 1.051, 19.482], [7.949, 4.487, 24.499], [3.592, 4.618, 20.703], [1.553, 9.734, 24.931], [0.116, 2.737, 23.402], [9.206, 0.994, 22.914], [1.43, 2.746, 18.516], [3.937, 1.172, 20.809], [3.012, 8.73, 16.415], [2.62, 10.102, 21.009], [3.663, 3.133, 17.187], [2.702, 7.984, 24.508], [9.751, 5.072, 14.817], [3.401, 8.093, 20.794], [5.364, 6.238, 23.398], [6.479, 4.488, 23.108], [7.95, 7.987, 24.5], [5.174, 6.163, 21.123], [5.311, 4.522, 17.176], [3.955, 0.988, 22.92], [8.048, 2.604, 20.961], [6.803, 6.238, 24.923], [3.996, 9.74, 24.877], [9.198, 8.042, 20.78], [3.954, 7.992, 22.921], [4.68, 7.906, 17.134], [7.952, 0.988, 24.497], [1.231, 0.987, 23.116], [0.118, 9.735, 23.401], [10.029, 6.213, 21.28], [9.422, 4.312, 20.739], [2.711, 2.742, 20.364], [5.365, 2.737, 23.399], [0.054, 9.112, 16.812], [2.632, 6.307, 21.018], [10.378, 9.641, 21.252], [1.229, 4.488, 23.12], [1.555, 6.235, 24.938], [3.998, 6.238, 24.874], [7.198, 7.632, 20.231], [6.803, 9.738, 24.926], [1.045, 6.7, 16.81], [6.171, 2.673, 17.591], [9.2, 4.493, 22.915], [3.951, 4.492, 22.918], [9.244, 6.237, 24.879], [8.101, 0.394, 15.989], [1.231, 7.982, 23.119], [6.328, 9.532, 19.635], [5.364, 9.738, 23.402], [6.59, 2.837, 19.671], [6.076, 8.347, 15.724], [6.48, 7.989, 23.109], [7.907, 8.962, 17.889], [8.148, 5.686, 15.221], [3.758, 5.969, 16.718], [4.806, 1.201, 15.291], [9.34, 7.952, 17.416], [9.121, 1.502, 17.072], [9.72, 7.356, 18.964], [10.493, 3.608, 15.436], [1.056, 8.041, 14.35], [0.567, 0.922, 19.478], [6.381, 1.744, 12.771], [1.704, 3.45, 12.687], [7.809, 3.646, 11.936], [7.047, 9.597, 16.465], [1.923, 8.45, 19.268], [1.39, 8.253, 16.035], [0.388, 1.622, 17.063], [8.632, 7.212, 15.992], [2.135, 5.446, 17.287], [5.416, 3.64, 14.093], [8.127, 8.772, 12.228], [3.431, 3.758, 12.32], [8.978, 2.895, 15.98], [6.504, 4.413, 12.886], [5.135, 4.406, 19.259], [2.999, 0.754, 18.6], [2.697, 8.698, 12.448], [6.349, 6.127, 19.773], [10.36, 3.746, 19.085], [7.292, 5.782, 13.671], [1.234, 4.03, 16.677], [1.394, 5.149, 12.557], [5.129, 9.694, 21.255], [4.921, 1.933, 13.703], [1.014, 2.874, 14.188], [1.757, 10.15, 19.426]]}, "structure_after_r2SCAN": {"cell_angstrom": [10.5, 10.5, 30.0], "elements": "O O O O O Si Si O O O O O O O Si O O Si O O O Si Si Si Si O O Si O O O Si O Si O O O O O O O Si O O O Si O Si O O Si Si O O Si O Si O O Si Si O O O Si O Si O O Si O Si O O O O Hf Hf O Hf Hf O O O O O O O O Hf O O Hf Hf O Hf O Hf Hf O O O Hf O Hf Hf O Hf O Hf O O O O Hf O Hf Hf O Hf O Hf O Hf O O O O O O O O O O O O O O O Hf Hf Hf O O O Ge O O Ge Ge O Ge O O O Ge O Ge O Ge O O Ge O O O O Ge O O O Ge O O O O O Ge O Ge", "tags": "000100001100000111100001011101001111100100100110101111101101001110011110211212212211111222212122211111211222112122121222111211122212112221212112111111111111111111111111111111111111", "positions_angstrom": [[8.595, 2.858, 5.062], [7.49, 2.323, 7.372], [4.572, 2.184, 7.656], [7.266, 4.376, 16.024], [8.938, 7.068, 8.313], [7.246, 3.088, 5.963], [4.482, 1.883, 6.067], [7.182, 4.684, 6.245], [5.723, 9.452, 16.954], [5.048, -0.003, 8.984], [0.291, 10.341, 7.726], [3.583, 8.041, 5.61], [9.866, 8.601, 6.02], [5.073, 6.066, 6.174], [10.054, 2.414, 5.664], [9.904, 4.744, 11.38], [3.856, 6.338, 11.907], [5.149, 1.612, 9.091], [4.059, 2.146, 10.163], [5.875, 2.416, 5.383], [7.478, 7.368, 6.212], [3.532, 6.531, 6.214], [8.811, 2.454, 8.294], [4.041, 7.903, 11.654], [6.568, 6.095, 6.748], [8.784, 3.781, 9.182], [2.665, -0.014, 10.164], [2.946, 1.348, 11.001], [2.935, 6.519, 7.734], [3.415, 4.832, 9.8], [10.207, 0.818, 5.326], [3.209, 9.513, 6.197], [5.574, 4.491, 11.443], [9.385, 9.927, 11.7], [0.267, 9.73, 12.529], [1.573, 2.211, 11.109], [9.033, 1.16, 9.175], [2.65, 5.409, 5.4], [6.499, 6.269, 8.369], [6.572, 1.994, 9.815], [4.184, 0.282, 5.822], [2.167, 3.931, 5.941], [1.028, 5.721, 9.519], [8.343, 9.506, 7.839], [10.048, 2.59, 7.274], [7.632, 6.871, 9.337], [3.53, 1.032, 12.514], [9.527, 10.202, 8.736], [7.85, 5.815, 10.517], [0.786, 3.398, 5.238], [3.994, 4.828, 11.328], [1.19, 8.386, 12.61], [9.775, 9.501, 10.158], [4.009, 8.257, 10.063], [0.605, 5.8, 11.089], [2.064, 4.099, 7.576], [3.715, 9.622, 9.256], [2.484, 4.358, 18.354], [1.741, 9.798, 5.602], [8.532, 4.371, 10.643], [8.673, 8.107, 7.044], [3.147, 9.31, 7.8], [0.538, 7.346, 11.532], [5.511, 8.311, 12.216], [6.796, 8.94, 11.456], [3.262, 2.797, 5.536], [2.335, 5.307, 8.646], [7.062, 8.207, 10.028], [8.722, 0.922, 11.748], [7.213, 1.47, 11.286], [6.45, 10.493, 11.259], [0.245, 10.005, 6.136], [4.131, 2.292, 24.232], [5.281, 2.353, 20.628], [8.124, 9.505, 20.003], [1.69, 2.291, 24.292], [9.427, 0.632, 20.045], [2.839, 4.041, 23.867], [9.339, 7.54, 22.278], [4.587, 0.819, 16.904], [0.25, 5.79, 22.768], [9.38, 9.296, 24.228], [4.728, 7.809, 18.584], [10.576, 2.24, 20.748], [8.408, 1.05, 18.026], [7.673, 4.377, 19.212], [5.99, 5.977, 17.421], [9.379, 2.295, 24.23], [6.938, 2.293, 24.285], [2.838, 0.541, 23.866], [6.619, 0.543, 22.467], [5.583, 0.572, 18.855], [8.085, 4.042, 23.859], [3.723, 4.165, 20.096], [1.689, 9.289, 24.291], [0.252, 2.292, 22.762], [9.342, 0.549, 22.274], [1.647, 2.305, 17.966], [3.992, 0.677, 20.185], [3.112, 8.415, 15.98], [2.699, 9.613, 20.607], [3.574, 2.489, 16.834], [2.838, 7.54, 23.868], [9.975, 4.621, 14.68], [3.503, 7.625, 20.206], [5.5, 5.793, 22.758], [6.614, 4.043, 22.468], [8.086, 7.542, 23.86], [5.308, 5.687, 20.49], [5.39, 3.996, 16.448], [4.091, 0.543, 22.28], [8.129, 2.175, 20.295], [6.938, 5.793, 24.284], [4.132, 9.295, 24.238], [9.272, 7.568, 20.155], [4.09, 7.547, 22.281], [4.744, 7.415, 16.573], [8.088, 0.543, 23.858], [1.367, 0.542, 22.476], [0.254, 9.29, 22.761], [10.138, 5.772, 20.663], [9.535, 3.887, 20.076], [2.782, 2.309, 19.835], [5.501, 2.292, 22.759], [0.128, 8.774, 16.466], [2.77, 5.842, 20.484], [10.59, 9.201, 20.463], [1.365, 4.043, 22.481], [1.691, 5.79, 24.298], [4.134, 5.793, 24.234], [7.293, 7.161, 19.611], [6.939, 9.294, 24.286], [1.139, 6.347, 16.419], [6.144, 2.154, 16.963], [9.336, 4.049, 22.275], [4.087, 4.047, 22.278], [9.38, 5.792, 24.239], [8.133, -0.175, 15.313], [1.367, 7.537, 22.479], [6.432, 9.063, 19.034], [5.5, 9.294, 22.762], [6.638, 2.403, 19.021], [6.112, 7.808, 15.123], [6.616, 7.544, 22.469], [7.979, 8.538, 17.323], [8.358, 5.178, 14.955], [3.801, 5.504, 16.142], [4.781, 0.654, 14.903], [9.42, 7.544, 16.893], [8.974, 1.065, 16.357], [9.753, 6.812, 18.385], [10.534, 2.983, 15.131], [1.066, 7.734, 14.069], [0.577, 0.51, 18.774], [6.231, 2.0, 12.617], [1.693, 3.376, 12.418], [7.796, 3.248, 11.583], [7.1, 9.037, 15.843], [1.99, 7.983, 18.788], [1.489, 7.929, 15.729], [0.277, 1.433, 16.334], [8.719, 6.847, 15.452], [2.195, 5.035, 16.78], [5.216, 3.393, 14.293], [8.232, 8.887, 12.244], [3.457, 3.624, 12.352], [8.83, 2.351, 15.167], [6.438, 3.856, 12.813], [5.233, 3.953, 18.596], [3.018, 0.216, 18.257], [2.77, 8.647, 12.343], [6.442, 5.653, 19.106], [10.507, 3.337, 18.47], [7.407, 5.155, 13.462], [1.416, 3.591, 16.17], [1.626, 5.108, 12.149], [5.244, 9.255, 20.638], [4.705, 1.75, 13.603], [1.006, 2.527, 13.724], [1.588, 9.619, 19.198]]}, "run_times": ["melt and quench of 2 cells with the learned potential PET-MAD, 64 runs (180 atoms): 3,212 to 9,440 s each on 4 vCPUs (AMD EPYC, Intel Xeon).", "r²SCAN relaxation, 128 runs (180 atoms): 86 to 940 s each on 16 vCPUs (AMD EPYC, Intel Xeon).", "HSE06 single point, 4 runs (180 atoms): 495 to 1,134 s each on 16 vCPUs (AMD EPYC)."]}